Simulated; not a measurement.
{"formula": "Cs2CuCl4", "space_group": "Pnma", "property": "relaxed structure and formation energy", "method": {"name": "r²SCAN+rVV10", "program": "dft", "known_error": "On compounds with a large volume per atom in our tests, it missed measured formation enthalpies by 0.06 eV per atom and volumes by 1.7% on average. Its competing phases and elements may have used any of our builds. Put on one zero, their energies agreed within 0.13 meV per atom in nine of ten, but about one magnetic run in fifty ended in another state."}, "notes": ["In our tests the cohesive energies of 22 transition metals missed by 0.4 eV per atom on average, and a compound carries its elements' errors in proportion.", "A label such as Cs1 counts that element's sites, in the structure's order.", "The formation energy is relative to bcc Cs, fcc Cu and Cl₂ molecules.", "A real form can lie above another if it is made at high pressure or temperature. DFT can also misrank two forms, as r²SCAN puts rutile above anatase, and hcp Co above bcc.", "Without a U, the gap in r²SCAN+rVV10 of a compound with moments on an open d shell can be several times too narrow.", "r²SCAN+rVV10 can choose the wrong magnetic order, or give one to a crystal that really has none."], "caution": "Some of these results are doubtful; see the notes after them.", "structure": {"cell": {"a": 9.673, "b": 7.49, "c": 12.2}, "sites": [["Cs", "4c", 0.0091, 0.25, 0.1702], ["Cs", "4c", 0.1323, 0.25, 0.6059], ["Cu", "4c", 0.2308, 0.25, 0.9189], ["Cl", "4c", 0.0031, 0.25, 0.8787], ["Cl", "4c", 0.3491, 0.25, 0.077], ["Cl", "8d", 0.2067, 0.0167, 0.357]], "relaxed_in": "r²SCAN+rVV10", "before_relaxation": {"source": "a measured one from the Crystallography Open Database", "space_group": "Pnma", "cell": {"a": 9.76, "b": 7.609, "c": 12.397}, "sites": [["Cs", "4c", 0.0056, 0.25, 0.1748], ["Cs", "4c", 0.134, 0.25, 0.6032], ["Cu", "4c", 0.2305, 0.25, 0.9181], ["Cl", "4c", 0.0054, 0.25, 0.8812], ["Cl", "4c", 0.343, 0.25, 0.0751], ["Cl", "8d", 0.2063, 0.0112, 0.3556]]}}, "values": {"formation_energy_eV_per_atom": -1.718, "energy_above_hull_meV_per_atom": 14, "cohesive_energy_eV_per_atom": 3.28, "band_gap_eV": 0.73, "gap_is_direct": true, "least_direct_gap_eV": 0.73, "density_g_per_cm3": 3.54, "volume_Å3_per_atom": 31.57, "magnetic_order": "ferrimagnetic", "kind_of_order_is_decided_in_this_method": false, "net_moment_μB_per_formula_unit": 0.5, "dimensions_of_bonding": 3, "is_polar": false, "nearest_neighbours_Å": {"Cu–Cl": 2.22, "Cs–Cl": 3.42}, "neighbours": {"Cs1": "9 Cl at 3.42 to 3.79 Å and 1 Cu at 3.74 Å", "Cs2": "11 Cl at 3.53 to 3.97 Å and 2 Cu at 3.90 and 3.94 Å", "Cu": "4 Cl (2 at 2.22, 1 at 2.24 and 1 at 2.26 Å) [CuCl₄, with angles of 99, 101, 128 and 133°]", "Cl1": "1 Cu at 2.26 Å and 5 Cs at 3.55 to 3.79 Å", "Cl2": "1 Cu at 2.24 Å and 5 Cs at 3.45 to 3.77 Å", "Cl3": "1 Cu at 2.22 Å and 5 Cs at 3.42 to 3.97 Å"}, "lowest_mixture_of_other_formulas": [{"formula": "Cs3Cu2Cl7", "space_group": "Ccce", "share_of_atoms": 0.857, "formation_energy_eV_per_atom": -1.629, "structure_is_by_analogy": true}, {"formula": "CsCl", "space_group": "Pm-3m", "share_of_atoms": 0.143, "formation_energy_eV_per_atom": -2.341, "structure_is_from": "the Materials Project"}], "energy_above_that_mixture_meV_per_atom": 12}, "measured": ["Measured at an unlisted temperature: a = 9.760 Å, b = 7.609 Å and c = 12.397 Å (McGinnety, Journal of the American Chemical Society 94, 8406, 1972; COD 4124510). The relaxed volume is 4.0% smaller. In the measured cell, the relaxed fractional coordinates put every atom within 0.07 Å of its measured place.", "The measured magnetic order is antiferromagnetic, in an incommensurate spiral, at low temperature (quoted by Coldea et al., arXiv:cond-mat/0307025, 2003).", "The measured Néel temperature is 0.62 K (quoted by Coldea et al., arXiv:cond-mat/0307025, 2003).", "A real order can be non-collinear, or repeat over a longer distance than any of the few arrangements that are calculated.", "Measured on Cs2CuCl4 (tetragonal layered, I4/mmm): saturation moment per atom 0.1557 μB (in the basal plane, 2 K, SQUID magnetization).", "Measured: volume 32.88 Å³/atom (diffraction).", "Measured: volume 32.86 Å³/atom (diffraction).", "Measured: volume 32.85 Å³/atom (diffraction)."], "notes_on_the_results": {"notes": ["DFT reaches this structure both by itself and after a learned potential has taken the relaxation's first steps. No distortion of lower symmetry was looked for, except any that an order of spins or orbitals brings, so the crystal may be unstable against one.", "The hull is built from a list of measured and predicted phases of these elements, in the same method. Most of those were relaxed by a learned potential and then loosely by DFT, which in a few left the potential's cell as it was. Where a further search of such a phase's structure and magnetic order ended lower and lowers the hull, that result counts.", "The lowest orders that were compared lie within 1 meV per magnetic atom of each other, so in this method the crystal would order only below about 10 K, if at all, unless other pairs of spins couple more strongly.", "The crystal lies 14 meV per atom above another structure of this formula, one built by analogy in space group Cmce. That structure has a formation energy of −1.732 eV per atom and 30.4 Å³ per atom, and is listed with 14 atoms in its primitive cell. On its own mesh of k-points, that structure's gap is 0.9 eV in r²SCAN+rVV10 (a full calculation may find another magnetic order, and a gap that differs by about 1 eV).", "The magnetic order is undecided, since the lowest states are too close to rank with confidence.", "The gap depends on the order: in r²SCAN+rVV10 and on the same k-points, another state, with opposed spins and no net moment, has a gap that is 0.16 eV wider.", "The band gap is direct, at Γ. Both edges of the gap belong to the minority spin."]}, "run_times": {"relaxation_and_ground_state": ["The learned potential PET-MAD, first guess at the structure, which DFT may not use (28 atoms): 10 s on 4 vCPUs (AMD EPYC).", "r²SCAN+rVV10 single point, 21 runs: from 10 s (28 atoms, 24 k-points, light settings) to 58 s (56 atoms, 12 k-points, spin-polarised, light settings) on 16 vCPUs, summing to 10 min.", "r²SCAN+rVV10 relaxation, 2 runs (28 atoms, spin-polarised): 25 s (12 k-points, 4 steps) and 42 s (24 k-points, 6 steps) on 16 vCPUs (AMD EPYC).", "r²SCAN+rVV10 single point with band energies, 2 runs (28 atoms, 48 k-points, spin-polarised): 54 s (bands at 5 k-points) and 1.8 min (bands at 73 k-points) on 16 vCPUs (AMD EPYC).", "Together these used 3.8 vCPU-hours."]}}